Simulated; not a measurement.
{"formula": "Tl2Ni3S4", "space_group": "Fmmm", "property": "orbital make-up of the electronic states", "method": {"name": "r²SCAN, with Löwdin's projections of the states", "program": "our DFT code", "known_error": "In our tests on 61 crystals, our DFT code and VASP agreed within 0.05 eV on a centre and 1 point on a share nine times in ten, but another choice of orbitals often changes a share by 10 to 60% of itself, and typically moves a centre by 0.1 eV, or by 0.3 for an early metal's d and 0.7 for a metal's p."}, "notes": ["Our DFT code projects the states on free atoms' orbitals, made orthogonal by Löwdin's method, and our own script averages over energy, so counts and shares are approximate.", "A shell's centre is the mean energy of the middle 80% of its filled states, over all its element's atoms, and its marks are the means around their 10% and 90% points. Its count includes its share of the bonds, so a formally empty shell has one too.", "Energies are from the valence-band top, and states are counted down to −12 eV, or −17 for Tl 6s, Tl 6p and S 3p. A shell may have gaps between its marks, so its centre is a mean and needn't be a level. Weight in a distant band can pull a mark far out, and the centre too.", "The shares of the highest filled and the lowest empty state are means over any states that are degenerate with them. Those within 0.3 eV can differ, since a flatter band nearby can outweigh that state.", "The rest of the states lies in shells that aren't named, such as most elements' outer s, or in no orbital, as between the atoms. Most metals' empty p shells aren't projected on, so their neighbours' counts and shares take in part of that weight.", "These states are calculated without spin–orbit coupling, which would split Tl 6p."], "caution": "The crystal's structure or ground state is in some doubt; see the notes after the results.", "values": {"filled_shells": {"Tl 6s": {"electrons_per_atom": 1.9, "centre_eV": -5.02, "lower_mark_eV": -6.9, "upper_mark_eV": -2.2}, "Tl 6p": {"electrons_per_atom": 1.0, "centre_eV": null, "lower_mark_eV": null, "upper_mark_eV": -1.0}, "Ni 3d": {"electrons_per_atom": 8.7, "centre_eV": -1.63, "lower_mark_eV": -4.1, "upper_mark_eV": -0.4}, "S 3p": {"electrons_per_atom": 4.6, "centre_eV": -3.61, "lower_mark_eV": -5.9, "upper_mark_eV": -0.8}}, "shares_within_0.3_eV_of_the_valence_band_top_percent": {"Ni 3d": 67, "S 3p": 30, "Tl 6p": 1, "the rest": 3}, "shares_within_0.3_eV_of_the_conduction_band_bottom_percent": {"Ni 3d": 40, "Tl 6p": 31, "S 3p": 21, "Tl 6s": 1, "the rest": 7}, "shares_of_the_highest_filled_state_percent": {"S 3p": 52, "Ni 3d": 47, "the rest": 1}, "shares_of_the_lowest_empty_state_percent": {"Ni 3d": 45, "Tl 6p": 33, "S 3p": 22, "the rest": 1}}, "structure": {"cell": {"a": 5.798, "b": 9.986, "c": 12.916}, "sites": [["Tl", "8i", 0, 0, 0.3477], ["Ni", "4a", 0, 0, 0], ["Ni", "8e", 0.25, 0.25, 0], ["S", "16m", 0, 0.1666, 0.1112]], "relaxed_in": "r²SCAN", "starting_structure": "a calculated one, made by putting other elements into a structure from the Materials Project or the Crystallography Open Database and relaxing it with the learned potential PET-OMat"}, "ground_state": {"method": "r²SCAN", "program": "our DFT code", "energy_above_hull_meV_per_atom": 0, "magnetic_order": "none"}, "notes_on_the_results": {"notes": ["Part of Tl 6p lies far down, among the s bands, which pull its lower mark down to −13.3 eV, and can pull its centre too, which comes out at −4.58 eV, so neither is given as a value.", "The remaining notes are on the crystal's structure and ground state.", "Without spin–orbit coupling, a narrow gap in r²SCAN of a compound of Sb, Te, Hg or Tl can be too wide as well as too narrow."]}, "run_times": {"this_property": ["Our DFT code, r²SCAN single point with density of states (9 atoms, 6×6×6 k-mesh, 12×12×12 k-mesh for the density of states): 25 s on 16 vCPUs (Intel Xeon)."]}}